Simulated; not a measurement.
{"formula": "NaMo6Cl13", "space_group": "P-1", "property": "surface energy and band edges", "of": {"face": "(0 0 1)", "terminations": ["Cl, with Cl at 0.65 Å and Cl at 0.79 Å beneath it as cut", "Na, with Cl at 0.49 Å beneath it as cut"]}, "method": {"name": "r²SCAN+U+rVV10 (U = 2.7 eV on Mo) on a slab, with HSE06 for the band edges that are marked so", "program": "dft", "known_error": "In our tests on ten faces, ionisation energies were on average 0.4 eV off in HSE06 and 0.8 in r²SCAN, and up to 1.1 and 1.7 too low (MgO), and seven faces' affinities 0.3 and 0.4 eV off on average, and up to 0.9 and 1.2; the surface energy is untested. No slab in those tests had a U."}, "notes": ["The band edges are the crystal's own, and leave out the face's states in the gap, which either side may hold.", "The cut breaks 4.2 Na–Cl (2.72 to 3.17 Å) and 1.4 Mo–Cl (2.57 Å) bonds per nm², for the two new faces together.", "The slab's two sides differ, so its energy and stress are their means, and any pair of numbers is in the order of the terminations.", "With a U, the d or f electrons at a face may have several states, and no other was sought.", "The slab is bare and stoichiometric. A learned potential (PET-OMat) chose its cut and starting positions, from which r²SCAN+U+rVV10 relaxed it, with its middle held. A reconstruction may have been missed.", "The remaining notes are on the crystal's structure and ground state.", "A U works against bonds between atoms of Mo or W, and favours moments in their place. There are such bonds in this crystal, whose energy above the hull may therefore be much too high, unless the competing phases have them too.", "In our tests on five chlorides and bromides, the gap in r²SCAN with a U was up to 1.5 eV too narrow."], "caution": "The crystal's structure or ground state is in some doubt; see the notes after the results.", "values": {"mean_surface_energy_J_per_m2": 0.27, "ionisation_energy_eV": [6.51, 6.28], "electron_affinity_eV": [3.43, 3.2], "ionisation_energy_hse06_eV": [6.61, 6.38], "electron_affinity_hse06_eV": [3.04, 2.82], "empty_surface_states_below_conduction_bottom_eV": 0.25, "mean_tensile_surface_stress_averaged_over_directions_N_per_m": 0.0, "outer_atoms_move_out_from_slab_middle_A": [{"Cl": 0.06}, {"Na": -0.64}]}, "structure": {"cell": {"a": 8.853, "b": 8.976, "c": 13.871, "alpha": 96.46, "beta": 101.19, "gamma": 115.51}, "sites": [["Na", "2i", -0.007, 0.2386, 0.2761], ["Mo", "2i", 0.2935, 0.9913, 0.4361], ["Mo", "2i", 0.3081, 0.3789, 0.043], ["Mo", "2i", 0.3642, 0.5443, 0.9008], ["Mo", "2i", 0.3961, 0.7677, 0.4745], ["Mo", "2i", 0.4429, 0.0072, 0.6202], ["Mo", "2i", 0.4543, 0.3065, 0.913], ["Cl", "2i", 0.024, -0.0128, 0.3573], ["Cl", "2i", 0.0517, 0.2119, 0.0955], ["Cl", "2i", 0.1428, 0.2416, 0.8664], ["Cl", "2i", 0.1465, 0.7722, 0.5296], ["Cl", "2i", 0.1817, 0.5816, 0.7611], ["Cl", "2i", 0.2311, 0.616, 0.0306], ["Cl", "2i", 0.2614, 0.4626, 0.4348], ["Cl", "2i", 0.2561, 0.7631, 0.2978], ["Cl", "2i", 0.3444, 0.2158, 0.5759], ["Cl", "2i", 0.3765, 0.0316, 0.7916], ["Cl", "2i", 0.4036, 0.1542, 0.0525], ["Cl", "2i", 0.4576, 0.2072, 0.3465], ["Cl", "2i", 0.484, 0.5244, 0.218]], "relaxed_in": "r²SCAN+U+rVV10 (U = 2.7 eV on Mo)", "starting_structure": "a calculated one from the Materials Project", "slab": {"atoms": 80, "thickness_A": 26.5, "surface_cell": {"a": 8.85, "b": 8.98, "gamma": 115.5}}}, "ground_state": {"method": "r²SCAN+U+rVV10", "program": "dft", "energy_above_hull_meV_per_atom": 287, "magnetic_order": "none"}, "notes_on_the_results": {"notes": ["Another cut of this face gives 0.28 J/m², as the mean of its two sides.", "The remaining notes are on the crystal's structure and ground state.", "The lowest calculated mixture of competing phases rests on the fitted energy of Mo, with which that metal's compounds are usually off by 0.1 eV for each of its atoms, and seldom by over 0.3. Alloys and other metal-rich compounds of Mo are left out in r²SCAN+U+rVV10, and one of them might lower the mixture."]}, "run_times": {"this_property": ["The learned potential PET-OMat, first guess at the structure, which DFT may not use (40 atoms): 16 s on 4 vCPUs (AMD EPYC).", "The learned potential PET-OMat, screening and relaxations of candidate slabs, 5 runs: from 2.3 min (at most 128 atoms, 1 face) to 13 min (at most 128 atoms, 12 faces) on 16 vCPUs, summing to 27 min.", "r²SCAN+U+rVV10 relaxation in a fixed cell, 8 runs (4 k-points, cell with vacuum): from 19 s (40 atoms, 5 steps) to 4.4 min (120 atoms, 5 steps) on 16 vCPUs, summing to 15 min.", "r²SCAN+U+rVV10 single point, 21 runs: from 10 s (40 atoms, 4 k-points, cell with vacuum) to 14 min (120 atoms, 28 k-points, cell with vacuum) on 16 vCPUs, summing to 43 min.", "r²SCAN+U+rVV10 single point with band energies, 6 runs: from 8 s (40 atoms, 12 k-points, bands at 1 k-point) to 4.4 min (120 atoms, 6 k-points, bands at 17 k-points, cell with vacuum) on 16 vCPUs, summing to 14 min.", "HSE06 single point with band energies (40 atoms, 8 k-points, bands at 1 k-point): 34 s on 32 vCPUs (Intel Xeon).", "HSE06 single point, 4 runs (cell with vacuum): from 48 s (40 atoms, 4 k-points) to 3.9 min (80 atoms, 2 k-points) on 16 vCPUs, summing to 9.0 min.", "Together these used 29 vCPU-hours.", "These runs were for 5 cuts of its faces together."]}}